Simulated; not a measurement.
{"formula": "Na4PbSi2S6", "space_group": "C2", "property": "refractive index and optical absorption", "method": {"name": "r²SCAN with spin–orbit coupling, by independent particles, with the shift that would give HSE06's gap without the coupling, and without excitons, local fields or phonons", "program": "dft", "known_error": "In our tests it missed 15 measured gaps of compounds of Tl, Pb or Bi by 0.4 eV on average, mostly too low, and eight refractive indices were 4% too high."}, "notes": ["Each transition is smeared by 0.1 eV, which limits how well an onset is placed.", "The remaining notes are on the crystal's structure and ground state.", "The gap in r²SCAN is typically 20 to 30% too narrow, by our tests.", "With spin–orbit coupling a gap in r²SCAN is usually too narrow, so it needn't be nearer the real one than the gap without."], "values": {"refractive_index_at_long_wavelengths": 2.28, "electronic_permittivity": 5.2, "refractive_index_at_589_nm": 2.43, "refractive_index_at_589_nm_by_polarisation": {"perpendicular to the ab plane": 2.35, "along b": 2.47, "along a": 2.47}, "birefringence_at_long_wavelengths": 0.099, "birefringence_at_589_nm": 0.122, "abbe_number": 10, "onset_of_direct_absorption_at_1_per_μm_eV": 2.93, "onset_above_band_gap_eV": 0.37, "onset_of_direct_absorption_at_10_per_μm_eV": 3.21, "direct_absorption_at_589_nm_per_μm": 0, "efficiency_of_an_ideal_solar_cell_0.5_μm_thick_by_direct_absorption_percent": 4.6}, "structure": {"cell": {"a": 6.771, "b": 11.683, "c": 7.647, "beta": 107.28}, "sites": [["Na", "2a", 0, 0, 0], ["Na", "2a", 0, 0.321, 0], ["Na", "2a", 0, 0.6447, 0], ["Na", "2b", 0, 0.4882, 0.5], ["Pb", "2b", 0, 0.1575, 0.5], ["Si", "4c", 0.0514, 0.8223, 0.659], ["S", "4c", 0.2184, 0.8237, 0.251], ["S", "4c", 0.2306, 0.6703, 0.7485], ["S", "4c", 0.2355, 0.9723, 0.75]], "relaxed_in": "r²SCAN", "starting_structure": "a calculated one from the Open Quantum Materials Database"}, "ground_state": {"method": "r²SCAN", "program": "dft", "energy_above_hull_meV_per_atom": 0, "magnetic_order": "none"}, "notes_on_the_results": {"notes": ["Every transition is moved up by 0.37 eV, which without the coupling would make the least direct gap 3.40 eV, as in HSE06. The coupling narrows r²SCAN's least direct gap by 0.49 eV, to 2.54 eV, which the shift makes 2.91 eV. It narrows r²SCAN's band gap by 0.51 eV, and the same change turns the 3.07 eV in HSE06 into 2.56 eV.", "The polarisations' onsets lie close together: their spread, from where one reaches 1 per μm to where all do, is 0.04 eV.", "Up to 10 eV, the mean ε₂, smoothed by 0.1 eV, has peaks of 2.4 at 3.4 eV, 6.5 at 5.4 eV, 7.6 at 6.4 eV and 7.6 at 8.5 eV.", "Sunlight (AM1.5G) offers 5.5 mA/cm² above the band gap of 2.56 eV, of which a film 500 nm thick on a mirror, with no reflection at its front, absorbs 2.2 by direct transitions. With only the radiative loss of a perfect absorber with that gap, a film's efficiency would be 4.6%. With so indirect a gap a real film also absorbs with a phonon's help, as silicon does, and could be far more efficient.", "Without the coupling, by the same functional and shift, absorption would reach 1 per μm at 3.56 eV, which is 0.49 eV above its band gap of 3.07 eV; the spread between polarisations would be 0.22 eV; the index at 589 nm would be 2.37; the Abbe number would be 13.7; a film's efficiency would be 1.1%."]}, "run_times": {"this_property": ["r²SCAN single point (13 atoms, 32 k-points): 9 s on 4 vCPUs (Intel Xeon).", "r²SCAN single point (13 atoms, 180 k-points): 11 s on 16 vCPUs (Intel Xeon).", "HSE06 single point with band energies (13 atoms, 36 k-points, bands at 6 k-points): 27 s on 16 vCPUs (AMD EPYC).", "r²SCAN+SOC single point with band energies (13 atoms, 32 k-points, with a search for the band edges over many further k-points): 29 s on 16 vCPUs (Intel Xeon).", "r²SCAN+SOC single point with independent-particle optics (13 atoms, 48 k-points, 1,296-point k-mesh for the optics, 204 bands): 4.5 min on 16 vCPUs (AMD EPYC).", "r²SCAN single point with independent-particle optics (13 atoms, 48 k-points, 1,296-point k-mesh for the optics, 102 bands): 87 s on 16 vCPUs (Intel Xeon).", "r²SCAN single point with independent-particle optics (13 atoms, 63 k-points, 102 bands, k·p interpolation between the k-points): 33 s on 4 vCPUs (AMD EPYC).", "Together these used 1.9 vCPU-hours."]}}